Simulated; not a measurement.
{"material": "amorphous Y₀.₆Ge₀.₄O₁.₇ on 4H-SiC", "family": "amorphous insulators on GaN and silicon carbide", "design": {"channel": "4H-SiC", "host": "Y", "guest": "Ge", "share": 0.4, "nitrogen": 0}, "what": "one cell of amorphous Y₀.₆Ge₀.₄O₁.₇", "formula": "Y24Ge16O68", "method": "Quenched from the melt with the learned potential PET-MAD, which also gave the vibrations, and relaxed with its cell in r²SCAN (our DFT code). The gap with vibrations is from one snapshot, so its difference from the gap at rest is noisy. A gap is at Γ. It passes over one filled level for every 20 anions, and up to as many empty ones that are spread over fewer than ten atoms. The optical permittivity is from r²SCAN in VASP.", "check_against_measurements": {"summary": "Barriers for holes were compared with 18 photoemission values from three groups, mostly of simple oxides on GaN. A change of insulator within one group's values was 0.63 eV off, against 1.03 eV for predicting no change, but among the metal oxides alone it was hardly better than predicting no change. Barriers for electrons failed the same check (1.6 eV off, no better than no change), and oxynitrides, the interface's own dipole and the other properties are unchecked.", "properties": {"barrier for holes": {"bar": "missed, with an error in a change of 0.63 eV, where 0.5 was allowed and predicting no change gives 1.03", "least_change_taken_as_resolved": "0.65 eV"}}, "failed": {"barrier for electrons": "an error in a change of 1.63 eV, against a bar of 0.50 and 1.60 for predicting no change"}}, "known_limit": "Against 12 measured cases on GaN and SiC, ten of this method's conduction edges were within about 0.8 eV, as often high as low. MgO's was about 3 eV too low, and that of an oxide of Al and Ti 1.5 eV too high. So a change in the barrier for electrons between insulators was no better than predicting none.", "caveats": ["By our own rule, a cell is partly crystallised if its cations' strongest Bragg peak is over half a perfect crystal's. Glassy ones have 0.15 to 0.4 of it, and some lie between.", "The hybrid's gaps of these glasses can miss those of real films by about 2 eV either way. Silica's is 9.9 eV against a measured 8.9 (Afanas'ev and Stesmans, 2000), and MgO's barriers on GaN are 2.3 eV for holes and 0.1 for electrons, against a measured 1.2 and 2.8 (Supardan and colleagues, 2019)."], "quench_ps": 13.8, "partly_crystallised": false, "density_g_cm3": 4.357, "optical_permittivity_zz": 3.168, "gap_ev": {"r2scan": 3.874, "hse06": 4.932, "dielectric_dependent_pbe0": 6.297, "dielectric_dependent_pbe0_with_vibrations": 5.832}, "cations": {"Ge": {"anions_around": 4.062, "median_bond_angstrom": 1.763}, "Y": {"anions_around": 6.25, "median_bond_angstrom": 2.293}}, "largest_force_left_ev_angstrom": 0.047, "structure_from_learned_potential": {"lattice_angstrom": [[11.891, 0.0, 0.0], [0.0, 11.891, 0.0], [0.0, 0.0, 11.891]], "sites_fractional": [["O", 0.838, 0.8183, 0.9672], ["O", 0.4297, 0.4686, 0.9519], ["O", 0.4321, 0.2291, 0.6684], ["O", 0.7789, 0.2781, 0.6842], ["O", 0.5729, 0.0349, 0.6115], ["O", 0.5071, 0.6542, 0.1992], ["Y", 0.3162, 0.7148, 0.5054], ["Y", 0.017, 0.3366, 0.9409], ["Y", 0.0672, 0.7226, 0.6337], ["O", 0.9495, 0.3112, 0.1192], ["Y", 0.3673, 0.0607, 0.6416], ["O", 0.948, 0.9923, 0.8189], ["O", 0.3243, 0.7781, 0.323], ["Y", 0.4717, 0.634, 0.9931], ["Y", 0.7955, 0.2242, 0.0858], ["O", 0.8296, 0.8656, 0.6198], ["Ge", 0.3877, 0.2631, 0.3232], ["Y", 0.8161, 0.1479, 0.8053], ["O", 0.8206, 0.594, 0.9348], ["O", 0.462, 0.8914, 0.1589], ["Ge", 0.5914, 0.9609, 0.7407], ["Ge", 0.076, 0.8539, 0.3606], ["Y", 0.2826, 0.1935, 0.0883], ["O", 0.1464, 0.9788, 0.3327], ["O", 0.2094, 0.847, 0.8934], ["O", 0.0641, 0.4726, 0.2262], ["Ge", 0.039, 0.3297, 0.2372], ["O", 0.4097, 0.743, 0.8598], ["O", 0.2162, 0.1251, 0.7391], ["O", 0.9853, 0.4902, 0.8442], ["Ge", 0.8336, 0.545, 0.4967], ["O", 0.1488, 0.2126, 0.9702], ["O", 0.324, 0.7407, 0.081], ["O", 0.9812, 0.2751, 0.3632], ["Y", 0.1528, 0.1771, 0.4054], ["O", 0.0332, 0.6602, 0.0264], ["Ge", 0.8986, 0.9465, 0.9621], ["O", 0.216, 0.372, 0.747], ["O", 0.1524, 0.2355, 0.2189], ["Ge", 0.9365, 0.9668, 0.6642], ["O", 0.4185, 0.2342, 0.943], ["O", 0.7226, 0.6057, 0.7233], ["O", 0.6267, 0.2542, 0.0251], ["Y", 0.4221, 0.3623, 0.7918], ["Y", 0.7878, 0.4401, 0.7724], ["Ge", 0.1372, 0.2449, 0.704], ["Ge", 0.2349, 0.517, 0.7022], ["O", 0.5987, 0.8159, 0.6922], ["O", 0.8361, 0.3019, 0.9165], ["O", 0.7233, 0.9657, 0.8047], ["Y", 0.9605, 0.6156, 0.2106], ["O", 0.8303, 0.072, 0.9975], ["Y", 0.3404, 0.9672, 0.3691], ["Y", 0.1398, 0.0467, 0.8937], ["O", 0.6858, 0.5415, 0.4936], ["O", 0.0621, 0.909, 0.632], ["O", 0.2792, 0.3087, 0.4024], ["O", 0.9336, 0.8837, 0.401], ["O", 0.7277, 0.28, 0.462], ["O", 0.0894, 0.249, 0.567], ["O", 0.1984, 0.6081, 0.8197], ["O", 0.9058, 0.6756, 0.5304], ["Y", 0.1411, 0.8082, 0.0685], ["Ge", 0.8427, 0.8032, 0.4825], ["O", 0.5171, 0.2572, 0.3996], ["O", 0.383, 0.1229, 0.2551], ["O", 0.3951, 0.3276, 0.19], ["O", 0.1735, 0.5714, 0.5835], ["O", 0.8856, 0.0953, 0.6232], ["Y", 0.8993, 0.2692, 0.5392], ["O", 0.0327, 0.9505, 0.023], ["Ge", 0.7226, 0.6491, 0.0333], ["Y", 0.5643, 0.8585, 0.5068], ["O", 0.5316, 0.9639, 0.3636], ["O", 0.2903, 0.0926, 0.4847], ["Y", 0.5544, 0.0476, 0.2138], ["O", 0.63, 0.7342, 0.9542], ["O", 0.8504, 0.5536, 0.3499], ["O", 0.7795, 0.6643, 0.1676], ["O", 0.4591, 0.9836, 0.8059], ["Y", 0.6056, 0.2388, 0.6191], ["O", 0.3839, 0.8871, 0.5297], ["O", 0.6311, 0.5339, 0.0472], ["Ge", 0.4076, 0.7619, 0.2056], ["O", 0.1348, 0.7645, 0.4595], ["Y", 0.7558, 0.769, 0.7987], ["O", 0.5387, 0.0427, 0.0217], ["O", 0.2494, 0.7704, 0.6715], ["O", 0.2706, 0.0184, 0.0242], ["O", 0.0604, 0.7717, 0.236], ["O", 0.8904, 0.4512, 0.5912], ["Y", 0.4075, 0.9127, 0.9733], ["Ge", 0.5479, 0.1618, 0.9362], ["Y", 0.5283, 0.3909, 0.0867], ["Ge", 0.6512, 0.2919, 0.3395], ["O", 0.0139, 0.2345, 0.7851], ["Ge", 0.2726, 0.7415, 0.8106], ["O", 0.5892, 0.4079, 0.7147], ["O", 0.6347, 0.4169, 0.2628], ["O", 0.6879, 0.1846, 0.2421], ["O", 0.9569, 0.7208, 0.7884], ["O", 0.6212, 0.1662, 0.8101], ["Y", 0.567, 0.5806, 0.6363], ["Ge", 0.9655, 0.6252, 0.8992], ["O", 0.382, 0.5254, 0.6902], ["Y", 0.6601, 0.6044, 0.3146], ["O", 0.4967, 0.6783, 0.492], ["O", 0.7166, 0.7751, 0.4177]]}, "structure_after_r2scan": {"lattice_angstrom": [[12.032, -0.269, 0.03], [-0.269, 11.726, -0.041], [0.03, -0.041, 11.848]], "sites_fractional": [["O", 0.8319, 0.809, 0.9661], ["O", 0.4545, 0.4744, 0.9469], ["O", 0.4351, 0.2237, 0.6707], ["O", 0.7812, 0.275, 0.6837], ["O", 0.5733, 0.0315, 0.612], ["O", 0.4927, 0.6532, 0.2053], ["Y", 0.3101, 0.7119, 0.5053], ["Y", 0.0202, 0.3375, 0.9397], ["Y", 0.0636, 0.7178, 0.6315], ["O", 0.9569, 0.3071, 0.1196], ["Y", 0.363, 0.0534, 0.6453], ["O", 0.9398, 0.985, 0.8202], ["O", 0.3158, 0.7811, 0.3246], ["Y", 0.4771, 0.6428, 0.9995], ["Y", 0.7984, 0.222, 0.0873], ["O", 0.8261, 0.8664, 0.6184], ["Ge", 0.3961, 0.2668, 0.3236], ["Y", 0.8139, 0.1442, 0.8054], ["O", 0.8168, 0.5865, 0.9359], ["O", 0.4625, 0.8852, 0.1517], ["Ge", 0.5853, 0.9537, 0.7399], ["Ge", 0.0747, 0.8564, 0.3637], ["Y", 0.2845, 0.1976, 0.0919], ["O", 0.1482, 0.984, 0.3368], ["O", 0.209, 0.8476, 0.8943], ["O", 0.0694, 0.4763, 0.2286], ["Ge", 0.045, 0.3303, 0.2385], ["O", 0.4055, 0.7455, 0.8663], ["O", 0.2142, 0.1201, 0.7401], ["O", 0.9813, 0.4887, 0.8394], ["Ge", 0.823, 0.5443, 0.4879], ["O", 0.1539, 0.2189, 0.9739], ["O", 0.3132, 0.7379, 0.0835], ["O", 0.9879, 0.274, 0.3652], ["Y", 0.159, 0.1823, 0.4097], ["O", 0.0293, 0.6612, 0.0242], ["Ge", 0.8946, 0.9421, 0.9648], ["O", 0.2158, 0.3678, 0.752], ["O", 0.1583, 0.2407, 0.2228], ["Ge", 0.9376, 0.9662, 0.6642], ["O", 0.4229, 0.2374, 0.9451], ["O", 0.7246, 0.6058, 0.7114], ["O", 0.632, 0.2578, 0.0284], ["Y", 0.4262, 0.3621, 0.7904], ["Y", 0.785, 0.4418, 0.7664], ["Ge", 0.137, 0.2385, 0.707], ["Ge", 0.2371, 0.5134, 0.7038], ["O", 0.594, 0.8084, 0.688], ["O", 0.8411, 0.2966, 0.9187], ["O", 0.7146, 0.9643, 0.8054], ["Y", 0.9639, 0.6147, 0.2102], ["O", 0.8262, 0.0644, 0.002], ["Y", 0.338, 0.9705, 0.3735], ["Y", 0.135, 0.0507, 0.8982], ["O", 0.6775, 0.5429, 0.4798], ["O", 0.0593, 0.9075, 0.6327], ["O", 0.2923, 0.3143, 0.4053], ["O", 0.9353, 0.8887, 0.4022], ["O", 0.7326, 0.278, 0.4616], ["O", 0.0897, 0.2503, 0.5708], ["O", 0.2042, 0.6002, 0.8249], ["O", 0.8992, 0.6775, 0.5237], ["Y", 0.1411, 0.8138, 0.0704], ["Ge", 0.8389, 0.8053, 0.4792], ["O", 0.5239, 0.2582, 0.3985], ["O", 0.3845, 0.1245, 0.2554], ["O", 0.4048, 0.333, 0.1905], ["O", 0.1725, 0.5663, 0.5874], ["O", 0.8902, 0.0952, 0.6243], ["Y", 0.9018, 0.2694, 0.5374], ["O", 0.027, 0.9481, 0.0235], ["Ge", 0.735, 0.6689, 0.0309], ["Y", 0.56, 0.8575, 0.5016], ["O", 0.5249, 0.9628, 0.3605], ["O", 0.291, 0.0967, 0.4897], ["Y", 0.5518, 0.0466, 0.2106], ["O", 0.634, 0.7305, 0.9437], ["O", 0.8472, 0.5495, 0.3411], ["O", 0.7946, 0.6855, 0.1659], ["O", 0.4557, 0.9782, 0.8046], ["Y", 0.6066, 0.2356, 0.6191], ["O", 0.3815, 0.8886, 0.5315], ["O", 0.6372, 0.5583, 0.0818], ["Ge", 0.3969, 0.7596, 0.2073], ["O", 0.13, 0.7645, 0.4607], ["Y", 0.7537, 0.7698, 0.7882], ["O", 0.5326, 0.0453, 0.0201], ["O", 0.2458, 0.7702, 0.6747], ["O", 0.2608, 0.0174, 0.032], ["O", 0.0605, 0.7751, 0.2369], ["O", 0.8816, 0.4543, 0.5834], ["Y", 0.3969, 0.9155, 0.9738], ["Ge", 0.5492, 0.1667, 0.9372], ["Y", 0.5399, 0.3973, 0.0873], ["Ge", 0.659, 0.2883, 0.3384], ["O", 0.018, 0.2207, 0.7932], ["Ge", 0.2712, 0.7402, 0.8136], ["O", 0.5917, 0.4068, 0.7107], ["O", 0.6491, 0.4097, 0.2553], ["O", 0.6924, 0.1773, 0.2436], ["O", 0.9545, 0.72, 0.7869], ["O", 0.6225, 0.1699, 0.8115], ["Y", 0.5654, 0.5818, 0.6282], ["Ge", 0.9602, 0.6236, 0.8976], ["O", 0.3826, 0.5213, 0.6892], ["Y", 0.6654, 0.6029, 0.289], ["O", 0.4851, 0.68, 0.4965], ["O", 0.7136, 0.7788, 0.4136]]}, "run_times": ["r²SCAN and HSE06 on the channel's crystal in our DFT code (8 atoms): 8 s on 16 vCPUs (Intel Xeon).", "melt, quench and vibrations of the glass with PET-MAD, 6 runs (108 atoms): 858 to 2,234 s each on 4 vCPUs (AMD EPYC, Intel Xeon).", "r²SCAN relaxation of the glass in our DFT code, 6 runs (108 atoms): 226 to 385 s each on 16 vCPUs (AMD EPYC, Intel Xeon).", "levels of the glass in our DFT code, once with HSE06 and twice with dielectric-dependent PBE0, 6 runs (108 atoms): 315 to 548 s each on 16 vCPUs (AMD EPYC).", "melt and quench of the insulator on the channel with PET-MAD, 10 runs (280 atoms): 700 to 2,148 s each on 16 vCPUs (AMD EPYC, Intel Xeon).", "r²SCAN relaxation of the stack in our DFT code, 10 runs (376 atoms): 176 to 709 s each on 16 vCPUs (AMD EPYC, Intel Xeon)."]}